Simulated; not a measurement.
{"formula": "Y4MgRuCu2", "space_group": "R-3m", "property": "electric field gradients and quadrupole couplings", "method": {"name": "r²SCAN", "program": "dft", "known_error": "In our tests on 74 crystals, 83 quadrupole couplings of various elements lay typically 10% from the measured ones, and within 25% four times in five, though small ones can be far off."}, "notes": ["The gradients are for atoms at rest. Vzz is the tensor's principal value of largest size. A coupling is the size of eQVzz/h, for the isotope's tabulated quadrupole moment Q (Stone, IAEA, INDC(NDS)-0833, 2021). A site's number counts its element's sites in the structure's order."], "caution": "Some of these results are doubtful; see the notes after them.", "structure": {"cell": {"a": 4.989, "c": 24.557}, "sites": [["Y", "6c", 0, 0, 0.1334], ["Y", "6c", 0, 0, 0.3854], ["Mg", "3a", 0, 0, 0], ["Ru", "3b", 0, 0, 0.5], ["Cu", "6c", 0, 0, 0.2596]], "relaxed_in": "r²SCAN", "starting_structure": "a calculated one from the Alexandria database"}, "values": {"sites": {"Y1": {"Vzz_1e21_V_per_m2": 1.27, "asymmetry": 0.0}, "Y2": {"Vzz_1e21_V_per_m2": -2.43, "asymmetry": 0.0}, "Mg": {"Vzz_1e21_V_per_m2": -0.91, "asymmetry": 0.0, "isotope": "25Mg", "quadrupole_coupling_size_MHz": 4.39, "highest_NQR_line_MHz": 1.32}, "Ru": {"Vzz_1e21_V_per_m2": 4.63, "asymmetry": 0.0, "isotope": "101Ru", "quadrupole_coupling_size_MHz": 51.5, "highest_NQR_line_MHz": 15.4}, "Cu": {"Vzz_1e21_V_per_m2": -0.29, "asymmetry": 0.0, "Vzz_axis": "along c (towards a neighbouring Y)", "isotope": "63Cu", "quadrupole_coupling_size_MHz": 1.53, "highest_NQR_line_MHz": 0.765}}}, "ground_state": {"method": "r²SCAN", "program": "dft", "energy_above_hull_meV_per_atom": 61, "magnetic_order": "none"}, "notes_on_the_results": {"notes": ["By Löwdin's projections, Cu's d orbitals hold 9.72 electrons, and dxy + dx²−y² − (dxz + dyz)/2 − dz² is −0.01, with z along the axis of Vzz. These counts move charge from anions to cations, so they compare only between sites with like neighbours, and to about 0.03 electron. A positive imbalance makes Vzz more positive, but uneven p orbitals, which aren't counted, often outweigh it.", "At Y1, Y2, Mg and Ru, a coarser mesh of k-points may change the gradient by up to a quarter, or by 0.04 × 10²¹ V/m² where it is small."]}, "run_times": {"this_property": ["r²SCAN single point with electric field gradients, 2 runs (8 atoms): 10 s (1,323 k-points) and 19 s (2,704 k-points) on 16 vCPUs (AMD EPYC).", "r²SCAN single point (8 atoms, 500 k-points): 20 s on 4 vCPUs (AMD EPYC).", "Together these used 9.1 vCPU-minutes."]}}